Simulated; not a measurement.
{"formula": "BaEuMgBi2", "space_group": "Cmc2_1", "property": "magnetic ordering temperature, exchange couplings and magnons", "method": {"name": "r²SCAN+U (U = 5.4 eV on Eu) linear response, with a classical Monte Carlo", "program": "The DFT code and UppASD 6.0.2"}, "notes": ["These values belong to the calculated collinear order, which may well not be the real one, and another order would have others.", "The spins are turned slightly, with all the electrons free to relax, and the energy is mapped on E = −Σ J e·e over pairs of unit vectors, so a positive J favours parallel spins.", "The model leaves out anisotropy, which can hold a collinear order against a small gain.", "The Curie–Weiss temperature is much rougher than an ordering temperature, and can have the wrong sign where couplings compete.", "A coupling's neighbours are the number of such pairs that an atom of its first site has, on average.", "The values leave out spin–orbit coupling.", "The remaining notes are on the crystal's structure and ground state.", "r²SCAN can make the volume of a compound of divalent Eu 5% too small."], "caution": "Some of these results are doubtful; see the notes after them.", "values": {"curie_temperature_K": null, "mean_field_temperature_K": null, "curie_weiss_temperature_K": -2.2, "model_keeps_the_order": false, "magnon_bandwidth_meV": null, "mean_spins_with_what_they_induce_μB": {"Eu": 7.0}, "chief_couplings": [{"pair": "Eu–Eu", "distance_Å": 3.88, "neighbours": 2, "J_meV": 2.21}, {"pair": "Eu–Eu", "distance_Å": 4.94, "neighbours": 2, "J_meV": -0.12}, {"pair": "Eu–Eu", "distance_Å": 6.28, "neighbours": 4, "J_meV": -1.11}, {"pair": "Eu–Eu", "distance_Å": 9.85, "neighbours": 4, "J_meV": -0.03}]}, "structure": {"cell": {"a": 4.94, "b": 18.925, "c": 7.629}, "sites": [["Ba", "4a", 0, 0.1997, 0], ["Eu", "4a", 0, 0.019, 0.2898], ["Mg", "4a", 0, 0.4069, 0.1203], ["Bi", "4a", 0, 0.1654, 0.5249], ["Bi", "4a", 0, 0.4384, 0.5093]], "relaxed_in": "r²SCAN+rVV10", "starting_structure": "a guess, made by putting other elements into another crystal's structure, and relaxing or resizing it with learned potentials"}, "ground_state": {"method": "r²SCAN+rVV10", "program": "dft", "energy_above_hull_meV_per_atom": 0, "magnetic_order": "ferromagnetic", "kind_of_order_is_decided_in_this_method": false}, "notes_on_the_results": {"notes": ["Europium's couplings are weak, so they can be sensitive to the PAW data, to the U, and to the orbitals on which that acts, which here are orthogonalised pseudo-atomic ones.", "In this calculation it is an insulator, with a gap of 0.29 eV. That is judged on a k-mesh, between whose points so narrow a gap may close.", "All of one atom's couplings add up to: Eu −0.57 meV. The model fades them out between 7 and 14 Å, and each sum is of the faded ones, though the chief couplings are given whole. Couplings that aren't listed change these sums markedly.", "Cooled in UppASD, the model ends in a spiral or canted state, 4.9 meV per spin below this order. In that state the Eu–Eu pairs at 4.94 Å that are parallel in this order have a mean cosine of −1.00, and the Eu–Eu pairs at 6.28 Å that are parallel in this order have a mean cosine of −1.00.", "In a classical Monte Carlo (UppASD) the cooled state orders at 18 K, against 35 K in mean field. Since that state isn't the collinear order that was calculated, neither of its temperatures is given as a value. Couplings from small turns may not hold so far from the calculated order, so they suggest only that turning some spins would lower it. In one direction its order has next to no stiffness, since its layers or chains are hardly coupled or since couplings cancel, and a lone layer or chain of such spins never quite orders. So the Monte Carlo's figure is only an estimate: the temperature at which the order spreads across the finite sample that was simulated, or across one of its layers. Whether and where the real crystal orders would depend on its anisotropy and on quantum fluctuations, which are left out.", "The response is on a k-mesh of 135 points, with a smearing of 0.05 eV.", "The remaining notes are on the crystal's structure and ground state.", "The magnetic order is undecided, since the lowest states are too close to rank with confidence.", "r²SCAN puts europium's filled 4f states too high, which often closes a gap, and then makes its magnetic order unreliable. In that functional the crystal's electrons nearly fill whole bands, so the real one may well be a semiconductor.", "r²SCAN+rVV10 can choose the wrong magnetic order in a metal."]}, "run_times": {"this_property": ["r²SCAN+U single point (10 atoms, 48 k-points, spin-polarised, light settings): 75 s on 4 vCPUs (Intel Xeon).", "r²SCAN+U single point with exchange couplings (10 atoms, 135 k-points, spin-polarised): 13 min on 16 vCPUs (Intel Xeon).", "UppASD, classical Heisenberg Monte Carlo temperature scan with the model's ground state (2 spins and 62 couplings per cell, supercells of some thousands of spins): 4.9 min on 2 vCPUs (AMD EPYC).", "Together these used 3.7 vCPU-hours."]}}